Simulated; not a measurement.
{"formula": "AgAuIn2S4", "space_group": "I-42m", "property": "phonon spectrum", "method": {"name": "harmonic phonons by finite displacements in r²SCAN+rVV10", "program": "Our DFT code for the forces and phonopy 4.13 for the interpolation, with our own scripts for the force constants and sums", "known_error": "In our tests of r²SCAN, 11 of 136 crystals with a measured structure had an imaginary mode, and in 7 crystals whose lowest mode was at 20i to 73i cm⁻¹, VASP's lay within 9 cm⁻¹ of it."}, "notes": ["The force constants are from frozen waves at 4 distinct wavevectors, on a superlattice that is at least 11 Å across.", "The band gap in r²SCAN+rVV10 is too small for Born charges, so the LO–TO splitting is left out near Γ, and the top of each band of modes may be too low. So may the highest frequency, and any gap between the bands may be too wide or not be real.", "The zone's boundary is listed only where a wave doubles the cell.", "The dispersion's lines are in the reciprocal axes of the conventional cell, and run from Γ up to the wave that doubles the primitive cell. A point with * is interpolated, which is least sure for the lowest branches, and can make a real mode imaginary. Without the LO–TO splitting, its longitudinal modes may be too low at ζ = 0, and any interpolated point is less sure.", "A negative frequency is an imaginary one.", "Wavevectors q are in the reciprocal axes of the conventional cell.", "The values leave out spin–orbit coupling.", "The remaining notes are on the crystal's structure and ground state.", "The ground state's two gaps alone don't show whether spin–orbit coupling has inverted the bands.", "r²SCAN+rVV10 puts Cu's and Ag's filled d levels too high, so such a compound's gap is typically 0.6 to 1.1 eV too narrow, and can close."], "caution": "Some of these results are doubtful; see the notes after them.", "structure": {"cell": {"a": 5.677, "c": 11.906}, "sites": [["Ag", "2a", 0, 0, 0], ["Au", "2b", 0, 0, 0.5], ["In", "4d", 0, 0.5, 0.25], ["S", "8i", 0.2477, 0.2477, 0.3729]], "relaxed_in": "r²SCAN+rVV10", "starting_structure": "a calculated one from the Alexandria database"}, "values": {"has_imaginary_modes": true, "most_imaginary_frequency_cm-1": -33, "most_imaginary_at": "Γ", "highest_frequency_cm-1": 335, "optical_frequencies_at_gamma_cm-1": [-33, -33, -8, 49, 49, 67, 107, 131, 131, 183, 183, 245, 269, 280, 290, 290, 296, 299, 299, 311, 324], "frequencies_at_zone_boundary_cm-1": {"q = (0, 0, 1)": [-27, -23, -23, 40, 40, 46, 46, 60, 78, 103, 130, 130, 197, 197, 247, 266, 272, 287, 287, 297, 297, 314, 318, 324], "q = (1/2, 0, 1/2)": [-23, -20, -15, 38, 44, 45, 71, 74, 101, 105, 112, 115, 216, 222, 242, 242, 276, 280, 283, 292, 310, 310, 327, 327], "q = (1/2, 1/2, 0)": [-23, -22, 20, 34, 36, 42, 44, 49, 93, 105, 126, 133, 191, 196, 250, 259, 280, 280, 290, 290, 292, 302, 324, 334]}, "dispersion_cm-1": {"(ζ, 0, 0)": {"ζ = 0": [-33, -33, -8, 0, 0, 0, 49, 49, 67, 107, 131, 131, 183, 183, 245, 269, 280, 290, 290, 296, 299, 299, 311, 324], "ζ = 1/4*": [-26, -25, -13, 24, 39, 45, 56, 58, 71, 107, 124, 126, 197, 201, 238, 262, 278, 286, 287, 292, 301, 313, 315, 326], "ζ = 1/2*": [-25, -19, -15, 39, 39, 50, 73, 73, 98, 107, 113, 113, 215, 223, 241, 243, 276, 282, 282, 292, 307, 314, 324, 329], "ζ = 3/4*": [-27, -20, -17, 41, 43, 55, 59, 67, 84, 100, 124, 125, 204, 212, 243, 260, 272, 283, 285, 296, 304, 312, 322, 328], "ζ = 1": [-27, -23, -23, 40, 40, 46, 46, 60, 78, 103, 130, 130, 197, 197, 247, 266, 272, 287, 287, 297, 297, 314, 318, 324]}, "(ζ, ζ, 0)": {"ζ = 0": [-33, -33, -8, 0, 0, 0, 49, 49, 67, 107, 131, 131, 183, 183, 245, 269, 280, 290, 290, 296, 299, 299, 311, 324], "ζ = 1/8*": [-29, -28, -10, 20, 21, 44, 48, 52, 69, 107, 124, 132, 187, 196, 241, 266, 279, 286, 290, 295, 299, 309, 313, 325], "ζ = 1/4*": [-24, -23, -8, 35, 36, 44, 48, 69, 85, 108, 110, 133, 193, 214, 235, 260, 279, 280, 287, 297, 297, 310, 323, 326], "ζ = 3/8*": [-23, -22, 14, 35, 43, 43, 48, 54, 95, 102, 120, 133, 196, 200, 251, 253, 278, 281, 288, 293, 298, 300, 325, 332], "ζ = 1/2": [-23, -22, 20, 34, 36, 42, 44, 49, 93, 105, 126, 133, 191, 196, 250, 259, 280, 280, 290, 290, 292, 302, 324, 334]}, "(0, 0, ζ)": {"ζ = 0": [-33, -33, -8, 0, 0, 0, 49, 49, 67, 107, 131, 131, 183, 183, 245, 269, 280, 290, 290, 296, 299, 299, 311, 324], "ζ = 1/4*": [-31, -31, -12, 16, 16, 29, 49, 49, 66, 107, 131, 131, 185, 185, 246, 268, 276, 290, 290, 299, 299, 303, 311, 323], "ζ = 1/2*": [-27, -27, -19, 30, 30, 47, 47, 54, 64, 106, 130, 130, 190, 190, 247, 267, 273, 289, 289, 298, 298, 312, 313, 322], "ζ = 3/4*": [-25, -24, -24, 38, 38, 46, 46, 61, 71, 104, 130, 130, 195, 195, 247, 266, 273, 287, 287, 298, 298, 313, 319, 321], "ζ = 1": [-27, -23, -23, 40, 40, 46, 46, 60, 78, 103, 130, 130, 197, 197, 247, 266, 272, 287, 287, 297, 297, 314, 318, 324]}}, "density_of_states": {"bin_width_cm-1": 20, "percent_of_modes": [1, 5, 12, 5, 3, 7, 5, 0, 0, 3, 4, 3, 5, 7, 12, 8, 7], "percent_imaginary": 11.7}, "mean_frequency_cm-1": null, "zero_point_energy_meV_per_atom": null, "vibrational_entropy_J_per_K_mol_atoms": null, "isochoric_heat_capacity_J_per_K_mol_atoms": null}, "ground_state": {"method": "r²SCAN+rVV10", "program": "our DFT code", "energy_above_hull_meV_per_atom": 94, "magnetic_order": "none"}, "notes_on_the_results": {"notes": ["With so small a gap the electrons are smeared by 0.15 eV, as a metal's are, which can put some of them across it.", "There are imaginary modes at 4 of the 4 wavevectors that were calculated. The lowest calculated mode is 33i cm⁻¹ at Γ. It has 58% of its kinetic energy on Au and 33% on In, and moves the atoms mostly perpendicular to c. Au moves furthest. So the crystal would distort at 0 K, unless zero-point motion prevents it. Heat can make such a structure stable, which harmonic phonons can't show.", "The sums over the modes don't count as values, since they need every mode to be real. With every imaginary mode, which is 11.7% of all, taken as a real one of the same size, the sums over the zone give a mean frequency of 169 cm⁻¹, a zero-point energy of 31.4 meV per atom, and at 298 K an entropy of 40.4 and a heat capacity of 23.1 J/(K·mol of atoms). The lowest gap in the spectrum runs from 133 to 183 cm⁻¹."]}, "run_times": {"this_property": ["Our DFT code, r²SCAN+rVV10 single point (8 atoms, 576 k-points): 17 s on 4 vCPUs (AMD EPYC).", "Our DFT code, r²SCAN+rVV10 single point, 34 runs: from 20 s (8 atoms, 576 k-points) to 76 s (16 atoms, 288 k-points) on 16 vCPUs, summing to 24 min.", "phonopy, phonon spectrum and thermal properties from given force constants (8 atoms): 1 s on 4 vCPUs (Intel Xeon).", "phonopy, phonon density of states from given force constants (8 atoms): 1 s on 4 vCPUs (Intel Xeon).", "phonopy, phonon dispersion from given force constants (8 atoms): 2 s on 4 vCPUs (Intel Xeon).", "Together these used 6.5 vCPU-hours."]}}